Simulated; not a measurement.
{"formula": "CrNi9Si2", "space_group": "P4/mmm", "property": "Bader charges", "method": {"name": "r²SCAN, with Bader's analysis of the density", "program": "our DFT code", "known_error": "In our tests on over 100 crystals, our DFT code's and VASP's mean charges of an element differed by 0.01 e in the median, and by about 0.3 e at most, in perchlorates, where our DFT code's match a calculation with all the electrons."}, "notes": ["Sites are numbered by element in the order of the structure's list, and are given only where an element's atoms differ by 0.05 e or more.", "A Bader charge is not an oxidation state: in a salt it's usually smaller, and in an alloy it also counts how the atoms share the space.", "Our own script averages the atoms' charges, and gives any maximum of the density on a bond between two like atoms of a non-metal or metalloid to those atoms.", "Electrons between the atoms, as in an electride, count as an atom's unless the density has a maximum there.", "The remaining notes are on the crystal's structure and ground state.", "r²SCAN puts the magnetic metals Cr, Fe and Co too low in energy beside many of their compounds, so one that has been made can seem unstable, most of all where that element is among its competing phases.", "r²SCAN can give a metal moments that are too large, or that the real one lacks, and can choose the wrong order."], "caution": "The crystal's structure or ground state is in some doubt; see the notes after the results.", "values": {"mean_charges_e": {"Cr": 0.87, "Ni": -0.19, "Si": 0.43}, "charges_of_unlike_sites_e": {"Ni1": -0.28, "Ni2": -0.15, "Ni3": -0.14, "Ni4": -0.22}, "mean_basin_volumes_Å3": {"Cr": 9.5, "Ni": 10.6, "Si": 10.8}}, "structure": {"cell": {"a": 3.487, "c": 10.431}, "sites": [["Cr", "1a", 0, 0, 0], ["Ni", "1c", 0.5, 0.5, 0], ["Ni", "2e", 0, 0.5, 0.5], ["Ni", "2h", 0.5, 0.5, 0.3357], ["Ni", "4i", 0, 0.5, 0.1705], ["Si", "2g", 0, 0, 0.3349]], "relaxed_in": "r²SCAN", "starting_structure": "a calculated one, made by putting other elements into a structure from the Materials Project or the Crystallography Open Database and relaxing it with the learned potential PET-OMat"}, "ground_state": {"method": "r²SCAN", "program": "our DFT code", "energy_above_hull_meV_per_atom": 21, "magnetic_order": "ferromagnetic", "kind_of_order_is_decided_in_this_method": false}, "notes_on_the_results": {"notes": ["The remaining notes are on the crystal's structure and ground state.", "The magnetic order is undecided, since the lowest states are too close to rank with confidence."]}, "run_times": {"this_property": ["Our DFT code, r²SCAN single point with Bader charges (12 atoms, 784 k-points, spin-polarised): 73 s on 16 vCPUs (AMD EPYC)."]}}